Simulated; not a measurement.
{"formula": "PdRhIrO6", "space_group": "P-31c", "property": "magnetic ground state among collinear orders", "method": {"name": "r²SCAN", "program": "The DFT code, and the DFT code for spin–orbit coupling, in r²SCAN's locally collinear form", "known_error": "On oxides and halides that come out as metals without a U in our tests, it told rightly whether a magnet has a net moment or is an antiferromagnet in 25 of 44, and gave moments to 32 of 38 that have no magnetic order. Its competing phases and elements may have used any of our builds. Put on one zero, their energies agreed within 0.13 meV per atom in nine of ten, but about one magnetic run in fifty ended in another state."}, "notes": ["The moments are spins alone, and a site's is that within a sphere whose radius is about 0.4 of its atom's shortest bond. That holds only a third to three quarters of a 4d or 5d ion's spin.", "The values with spin–orbit coupling rest on a further run, with no atom moved and the spins started along c. All the others leave it out.", "Without a U, r²SCAN can turn an insulating oxide or halide with moments into a metal.", "The magnetic orders were compared without spin–orbit coupling, which is strong on Rh and Ir, and can change which is lowest.", "r²SCAN can give a metal moments that are too large, or that the real one lacks, and can choose the wrong order."], "caution": "Some of these results are doubtful; see the notes after them.", "structure": {"cell": {"a": 5.067, "c": 8.633}, "sites": [["Pd", "2b", 0, 0, 0], ["Rh", "2c", "1/3", "2/3", 0.25], ["Ir", "2d", "2/3", "1/3", 0.25], ["O", "12i", 0.0036, 0.3563, 0.6248]], "relaxed_in": "r²SCAN", "starting_structure": "a calculated one from the Alexandria database"}, "values": {"magnetic_order": "ferromagnetic", "kind_of_order_is_decided_in_this_method": true, "net_moment_μB_per_formula_unit": 2.0, "magnetisation_T": 0.24, "site_moments_μB": {"Pd": -0.24, "Rh": 0.35, "Ir": 0.62, "O": 0.15}, "spin_polarisation_at_fermi_level_percent": -86, "with_spin_orbit": {"sizes_of_spin_moments_μB": {"Pd": 0.23, "Rh": 0.34, "Ir": 0.56, "O": 0.14}, "net_spin_moment_μB_per_formula_unit": 1.84}, "without_it_on_the_same_k_points": {"sizes_of_spin_moments_μB": {"Pd": 0.25, "Rh": 0.36, "Ir": 0.63, "O": 0.15}, "net_spin_moment_μB_per_formula_unit": 2.0}, "list_of_orders": [{"order": "parallel spins", "energy_meV_per_magnetic_atom": 0}, {"order": "spins opposed in 1/3 of the Ir–Rh pairs at 2.93 Å, none at 4.32 Å and 2/3 of the Ir–Ir pairs at 5.07 Å (no moment on Pd)", "energy_meV_per_magnetic_atom": 17.4}, {"order": "spins opposed in none of the Ir–Rh pairs at 2.93 Å, all at 4.32 Å and none of the Ir–Ir pairs at 5.07 Å (no moment on Pd)", "energy_meV_per_magnetic_atom": 28}]}, "ground_state": {"method": "r²SCAN", "program": "The DFT code, and the DFT code for spin–orbit coupling, in r²SCAN's locally collinear form", "energy_above_hull_meV_per_atom": 110}, "notes_on_the_results": {"notes": ["By their coarse meshes of k-points, the list's energies can be several meV off.", "The polarisation is averaged over about 0.1 eV, and is negative since it favours the minority spin.", "This is the lowest state found from 12 collinear starts. The list's distances and energies, per Rh or Ir atom, are from rougher runs with fewer k-points, on the structure relaxed from parallel spins. With the two compared states relaxed and with the full k-points, the best other state lies 14.8 meV per Rh or Ir atom higher. The list leaves out further states, from +36 up.", "The Pd, Rh and Ir ions lie on a symmetry axis and, by a rough count from the net moment, may have their d level partly filled, and no run started from a Jahn–Teller distortion that alternates from ion to ion. So r²SCAN could have missed a gap that needs such a distortion, or an order of the orbitals or charges.", "The majority spin has a gap of 0.17 eV, with the Fermi level within 0.05 eV of its upper edge.", "Spin–orbit coupling takes the ground state's density of states at the Fermi level from 0.24 to 0.36 per eV per atom.", "With spin–orbit coupling, Ir's spin density can point many ways within each atom, and r²SCAN has no unique form for that. The run with it takes the locally collinear form, which follows the spin's direction at each point. The gap and Ir's spin can depend strongly on that choice, and on the code. The projected form, which is the DFT code's default and takes only the spin along one axis, tends to give narrower gaps, and the multicollinear form wider ones. None is known to be the most accurate.", "The integral of the spin density's size, whatever its direction, is 2.47 μB per formula unit with the coupling and 2.68 without it."]}}